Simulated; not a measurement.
{"formula": "MgCl2", "space_group": "R-3m", "property": "Bader charges", "method": {"name": "r²SCAN+rVV10, with Bader's analysis of the density", "program": "our DFT code", "known_error": "In our tests on over 100 crystals, our DFT code's and VASP's mean charges of an element differed by 0.01 e in the median, and by about 0.3 e at most, in perchlorates, where our DFT code's match a calculation with all the electrons."}, "notes": ["A Bader charge is not an oxidation state: in a salt it's usually smaller, and in an alloy it also counts how the atoms share the space.", "Our own script averages the atoms' charges, and gives any maximum of the density on a bond between two like atoms of a non-metal or metalloid to those atoms.", "The remaining notes are on the crystal's structure and ground state.", "The gap of a halide in r²SCAN+rVV10 is typically 25 to 35% too narrow, by our tests."], "values": {"mean_charges_e": {"Mg": 1.74, "Cl": -0.87}, "mean_basin_volumes_Å3": {"Mg": 5.4, "Cl": 30.4}}, "structure": {"cell": {"a": 3.624, "c": 17.513}, "sites": [["Mg", "3a", 0, 0, 0], ["Cl", "6c", 0, 0, 0.2553]], "relaxed_in": "r²SCAN+rVV10", "starting_structure": "a calculated one from the Materials Project"}, "ground_state": {"method": "r²SCAN+rVV10", "program": "our DFT code", "energy_above_hull_meV_per_atom": 0, "magnetic_order": "none"}, "run_times": {"this_property": ["Our DFT code, r²SCAN+rVV10 single point with Bader charges (3 atoms, 700 k-points): 5 s on 4 vCPUs (AMD EPYC)."]}}